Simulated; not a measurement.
{"formula": "Ti4VPd", "space_group": "C2/m", "property": "vacancy", "of": {"defect": "V vacancy", "charge": 0}, "method": {"name": "r²SCAN supercell, relaxed in a fixed cell", "program": "dft", "known_error": "In 25 pure metals the vacancy's energy was 0.3 eV from the measured one on average and up to 1.1 eV off; no alloy or metallic compound was checked, and of magnetic compounds only two oxides, whose O vacancies were 0.3 and 0.9 eV too high."}, "notes": ["It is in an antiferromagnetic supercell of 48 atoms that repeats every 9.4 Å.", "In the compound the chemical potential of V is at most its element's, and wherever it is lower, the vacancy costs less by as much.", "The remaining notes are on the crystal's structure and ground state.", "r²SCAN can give a metal moments that are too large, or that the real one lacks, and can choose the wrong order."], "structure": {"cell": {"a": 10.392, "b": 3.142, "c": 6.213, "beta": 107.44}, "sites": [["Ti", "4i", 0.335, 0, 0.1657], ["Ti", "4i", 0.3367, 0, 0.6699], ["V", "2a", 0, 0, 0], ["Pd", "2c", 0, 0, 0.5]], "relaxed_in": "r²SCAN", "starting_structure": "a calculated one from the Alexandria database"}, "values": {"formation_energy_with_its_atom_put_in_its_element_eV": 1.66, "the_same_with_no_atom_moved_eV": 2.09, "element_as": "bcc V (space group Im-3m)", "change_of_net_moment_muB": 3.9}, "ground_state": {"method": "r²SCAN", "program": "dft", "energy_above_hull_meV_per_atom": 0, "magnetic_order": "antiferromagnetic"}, "notes_on_the_results": {"notes": ["Relaxing moves the nearest atoms: 8 Ti by 0.13 Å inwards on average; 2 Pd by 0.09 Å outwards; 2 V by 0.13 Å outwards.", "A learned potential (PET-OMat) gave DFT its first guess, and found no other low minimum by pushing the atoms around this vacancy."]}, "run_times": {"this_property": ["The learned potential PET-OMat, relaxations of a supercell with a vacancy (47 atoms, 1 defect position): 26 s on 16 vCPUs (Intel Xeon).", "r²SCAN relaxation in a fixed cell, 2 runs (3×3×3 k-mesh, spin-polarised): 83 s (48 atoms, 4 steps) and 96 s (47 atoms, 5 steps) on 16 vCPUs.", "r²SCAN single point, 4 runs (spin-polarised): from 20 s (12 atoms, 108 k-points) to 6.2 min (47 atoms, 210 k-points) on 16 vCPUs, summing to 10 min.", "Together these used 3.7 vCPU-hours.", "Its runs, timed or not, include those on the perfect crystal, but not any shared ones behind its element's energy."]}}